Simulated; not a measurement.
{"formula": "PtAg3Au4", "space_group": "I4/mmm", "property": "orbital make-up of the electronic states", "method": {"name": "r²SCAN, with Löwdin's projections of the states", "program": "our DFT code", "known_error": "In our tests on 61 crystals, our DFT code and VASP agreed within 0.05 eV on a centre and 1 point on a share nine times in ten, but another choice of orbitals often changes a share by 10 to 60% of itself, and typically moves a centre by 0.1 eV, or by 0.3 for an early metal's d and 0.7 for a metal's p."}, "notes": ["Our DFT code projects the states on free atoms' orbitals, made orthogonal by Löwdin's method, and our own script averages over energy, so counts and shares are approximate.", "A shell's centre is the mean energy of the middle 80% of its filled states, over all its element's atoms, and its marks are the means around their 10% and 90% points. Its count includes its share of the bonds, so a formally empty shell has one too.", "Energies are from the Fermi level, and states are counted down to −12 eV. A shell may have gaps between its marks, so its centre is a mean and needn't be a level. Weight in a distant band can pull a mark far out, and the centre too.", "Densities of states are of both spins, and are converged to about 5%, except beside narrow peaks and in dips. Those at the Fermi level are averaged over about 0.1 eV, so beside a steep edge they take in its tail.", "These states are calculated without spin–orbit coupling, which would split Au 5d and Pt 5d."], "caution": "Some of these results are doubtful; see the notes after them.", "values": {"filled_shells": {"Pt 5d": {"electrons_per_atom": 9.3, "centre_eV": -2.36, "lower_mark_eV": -5.4, "upper_mark_eV": -1.0}, "Ag 4d": {"electrons_per_atom": 9.9, "centre_eV": -4.58, "lower_mark_eV": -6.2, "upper_mark_eV": -2.8}, "Au 5d": {"electrons_per_atom": 9.8, "centre_eV": -4.26, "lower_mark_eV": -6.1, "upper_mark_eV": -2.2}}, "states_at_the_fermi_level_per_eV_per_atom": 0.28, "mean_states_per_eV_per_atom_in_ranges_from_the_fermi_level": {"−1.5 to 0 eV": 0.53, "−0.3 to 0 eV": 0.31, "0 to 0.3 eV": 0.27, "0 to 1.5 eV": 0.27}, "shares_at_the_fermi_level_percent": {"Pt 5d": 16, "Au 5d": 16, "Ag 4d": 6, "the rest": 61}, "states_at_the_fermi_level_per_eV_per_atom_of_its_element": {"Pt 5d": 0.37, "Ag 4d": 0.048, "Au 5d": 0.091}}, "structure": {"cell": {"a": 4.126, "c": 16.054}, "sites": [["Pt", "2a", 0, 0, 0], ["Ag", "2b", 0, 0, 0.5], ["Ag", "4e", 0, 0, 0.2493], ["Au", "8g", 0, 0.5, 0.1232]], "relaxed_in": "r²SCAN", "starting_structure": "a calculated one from the Alexandria database"}, "ground_state": {"method": "r²SCAN", "program": "our DFT code", "energy_above_hull_meV_per_atom": 18, "magnetic_order": "none"}, "notes_on_the_results": {"notes": ["Within 1.5 eV of the Fermi level the density of states, per eV and atom and averaged over about 0.1 eV, is highest (1.36) at the lower end of that range. Within 1.5 eV of the Fermi level it is lowest (0.19) at −0.65 eV.", "The rest of the states lies in shells that aren't named, such as most elements' outer s, or in no orbital, as between the atoms. At the Fermi level it is so large that the named shells are a poor description. Most metals' empty p shells aren't projected on, so their neighbours' counts and shares take in part of that weight."]}, "run_times": {"this_property": ["Our DFT code, r²SCAN single point with density of states (8 atoms, 9×9×9 k-mesh, 17×17×17 k-mesh for the density of states): 28 s on 16 vCPUs (AMD EPYC)."]}}